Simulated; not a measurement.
{"what": "The least recoil energy that knocks C off a surface, as in sputtering and in the ion step of plasma atomic layer etching", "surface": "bare 4H-SiC(11-20)", "kick": "It's given to the C atom, along the outward normal.", "series": "Other records change the material, its ending, the modifier, its coverage, the kicked atoms or the angle.", "method": "Born–Oppenheimer molecular dynamics in plane-wave PAW DFT, with r²SCAN in VASP, a cutoff of 400 eV and no dipole correction. It has a shifted 2×2 mesh, Gaussian smearing of 0.08 eV, whose free energy it follows, and the PAW files C and Si.", "search": "The kicked atoms are given one common velocity, and the rest start still, at 0 K. Velocity Verlet moves them on VASP's forces, with no thermostat and a time step that keeps each move under about 0.1 Å. As bonds stretch, the electrons are solved again from spin-polarised starts, and a lower state is taken. A trial near the threshold then goes back to about where that state became the lower. The energy that it still gains is added to the outward motion of the kicked atoms and their ligands. A trial ends once the leading atom has turned back, or has come clear, with whatever it carries, by 2.5 Å more than the covalent radii's sum and at least 4 Å, or by 0.8 Å less once it's over the whole slab and pulled by under 0.2 eV/Å. One that does neither in 1.6 ps or 700 steps, or that nears the slab's next image, counts as not leaving. One that is clear counts as leaving if it has energy to spare. That is its kinetic energy along the normal, less the binding that remains and the numerical drift of the total energy, of which a hot molecule, or one with atoms that weren't kicked, is charged only its rise's share. The binding comes from the slab and the fragment calculated apart, each neutral and as it stands. Kicks are tried until one that takes it off and one that doesn't lie within 6%. That assumes that a stronger kick never does less, which can fail where the atom runs into others or can take them with it. Where that seemed likely, a weaker kick was tried too.", "limits": "This is one site and one direction, and counts only the first flight. What leaves is taken to be neutral, and the electrons stay in their lowest state that was found. Their total spin is free to change, which a real flight may be too quick for, and would then cost more. There are no vibrations, which would spread the threshold, and no spin–orbit coupling, which would lower it for a heavy open-shell atom. It isn't the ion energy at which sputtering begins, since an ion passes on only part of its energy, and that has to be turned outwards.", "check_against_measurements": "Three thresholds in r²SCAN were checked against electron-beam damage. A threshold's largest part is the energy to free an atom, which was checked by 24 elements' cohesive energies, without zero-point or spin–orbit terms. In r²SCAN those are a mean of 0.36 eV (6%) off, and the differences between elements 0.51 eV (25%), of which 94% have the right sign. The three thresholds meet the marks that were set beforehand, and those differences miss theirs, of 20%. Neither check has a surface of this sort, so it's unchecked.", "slab": "C₅₆Si₅₆, over 107 Å². The slab was cut from the bulk crystal, with 7 atomic layers and a bare, relaxed back. The lowest 3 are held. The best arrangements from annealing with the learned potential PET-MAD-S were at most 0.01 eV lower in DFT. Its lattice is r²SCAN+rVV10's, from our DFT code. Its free atoms were relaxed in r²SCAN in VASP, to a largest force of 0.03 eV/Å.", "threshold_in_r²SCAN": {"eV": 10.7, "between_eV": [10.4, 10.97], "found": "as the middle of those two kicks, to within 2.7%", "the_C_leaves_just_above_it_as": "C", "ratio_to_the_frozen_removal_energy": 1.16}, "the_kicked_atoms": {"about": "In r²SCAN, before the kick. Bonds are judged by distance, up to 1.25 times the covalent radii's sum, but none is counted between a compound's cations, and only one for an H on a non-metal. Bader's charges scatter by about 0.1 e between like atoms, and divide a bond between the host's own atoms unreliably.", "kicked_mass_Da": 12.0, "depth_of_the_C_under_the_highest_atom_Å": 0.0, "bonds_to_the_rest_Å": {"C–Si": [1.76, 1.77, 1.86]}, "Bader_charges_e": {"the_kicked_C": -2.61, "mean_of_the_atoms_that_hold_it": {"Si": 2.62}}, "the_slab's_gap_on_these_k_points_eV": 1.39}, "frozen_removal_energy": {"about": "The energy to take the kicked atoms far away with every atom frozen, theirs and the slab's, as single points on the r²SCAN structure. The slab and the free atoms are each neutral, and each the lowest that a few starting spins led to. The other methods start from r²SCAN's electronic states, and only rVV10 has long-range dispersion. Nothing relaxes, so it's more than a desorption energy.", "eV": {"r²SCAN": 9.2, "r²SCAN+rVV10": 9.29, "PBEsol": 9.59, "RPBE": 8.66, "HSE06": 9.36}, "the_methods": "agree that it costs energy", "spread_eV": 0.93, "spread_%_of_r²SCAN's": 10.1, "moments_in_r²SCAN_μB": {"free C": 2, "the slab that is left": 0.0}}, "trials_in_r²SCAN": [{"kick_eV": 10.4, "outcome": "the C turned back", "after_fs": 90, "steps_calculated": 55, "highest_rise_Å": 3.16, "gained_by_changes_of_spin_state_eV": 0.08, "drift_of_the_total_energy_%_of_the_kick": 0.1}, {"kick_eV": 10.97, "outcome": "C leaves", "after_fs": 69, "steps_calculated": 51, "highest_rise_Å": 3.88, "kinetic_energy_along_the_normal_eV": 0.37, "binding_that_remains_eV": 0.08, "spare_eV": 0.28, "gained_by_changes_of_spin_state_eV": 0.13, "drift_of_the_total_energy_%_of_the_kick": 0.1}, {"kick_eV": 13.18, "outcome": "C leaves", "after_fs": 41, "steps_calculated": 47, "highest_rise_Å": 3.92, "kinetic_energy_along_the_normal_eV": 3.06, "binding_that_remains_eV": 0.1, "spare_eV": 2.94, "gained_by_changes_of_spin_state_eV": 0.11, "drift_of_the_total_energy_%_of_the_kick": 0.2}], "the_slowest_flight_that_left": {"about": "In r²SCAN, after the kick of 10.97 eV. The rise, the kinetic energy and the pull are along the normal, for the centre of mass of the kicked atoms with any ligands that hung on them, less any that have broken away. Their moment is that within the PAW spheres, which hold only part of it.", "columns": ["fs", "rise_Å", "kinetic_energy_eV", "the_cell's_potential_energy_eV", "pull_back_eV_per_Å", "moment_μB"], "rows": [[4.13, 0.54, 9.79, 1.18, 3.77, 0.0], [8.68, 1.07, 7.26, 3.56, 5.44, 0.0], [13.15, 1.51, 4.86, 5.57, 5.29, 0.0], [19.85, 2.02, 2.8, 6.99, 2.29, 0.8], [27.96, 2.51, 1.75, 7.66, 1.98, 0.88], [39.42, 3.02, 0.9, 8.61, 1.26, 0.95], [55.41, 3.53, 0.48, 9.27, 0.47, 1.0]], "hardest_pull_eV_per_Å": 5.55, "at_a_rise_of_Å": 1.25, "as_C_comes_clear": {"angle_from_the_normal_deg": 51, "kinetic_energy_of_its_sideways_motion_eV": 0.57, "kinetic_energy_of_the_slab_eV": 1.1, "largest_move_of_an_atom_of_the_slab_Å": 0.45}}, "least_energy_of_a_particle_that_could_give_the_kick": {"about": "By the kinematics of one elastic head-on collision, from the r²SCAN threshold. They hold only for one direct hit from behind the atom, as by an electron that has crossed a thin foil, and aren't thresholds for a plasma's ions.", "an_ion_eV": {"He": 14.2, "Ne": 11.4, "Ar": 15.0, "Kr": 24.4, "Xe": 34.8}, "an_electron_keV": 55.5}, "tests_of_the_method": {"The frozen removal energy in r²SCAN on a Γ-centred 3×3 mesh": {"eV": 9.2, "difference_eV": 0.0, "difference_%": 0.0}}, "structure": {"about": "In Å, with atoms counted from 0.", "cell": [[10.652, 0.0, 0.0], [0.0, 10.068, 0.0], [0.0, 0.0, 23.3]], "symbols": ["Si", "Si", "Si", "Si", "Si", "Si", "Si", "Si", "C", "C", "C", "C", "C", "C", "C", "C", "Si", "Si", "Si", "Si", "Si", "Si", "Si", "Si", "C", "C", "C", "C", "C", "C", "C", "C", "Si", "Si", "Si", "Si", "Si", "Si", "Si", "Si", "C", "C", "C", "C", "C", "C", "C", "C", "Si", "Si", "Si", "Si", "Si", "Si", "Si", "Si", "C", "C", "C", "C", "C", "C", "C", "C", "Si", "Si", "Si", "Si", "Si", "Si", "Si", "Si", "C", "C", "C", "C", "C", "C", "C", "C", "Si", "Si", "Si", "Si", "Si", "Si", "Si", "Si", "C", "C", "C", "C", "C", "C", "C", "C", "Si", "Si", "Si", "Si", "Si", "Si", "Si", "Si", "C", "C", "C", "C", "C", "C", "C", "C"], "positions": [[10.48, 9.95, 2.233], [5.154, 9.95, 2.233], [0.177, 4.915, 2.233], [5.503, 4.915, 2.233], [1.589, 7.452, 2.278], [6.915, 7.453, 2.278], [3.742, 2.418, 2.278], [9.068, 2.418, 2.278], [0.008, 8.21, 2.0], [5.334, 8.21, 2.0], [10.648, 3.176, 2.0], [5.322, 3.176, 2.0], [1.751, 5.72, 2.093], [7.077, 5.72, 2.093], [3.58, 0.686, 2.093], [8.906, 0.686, 2.093], [2.654, 0.008, 3.532], [7.98, 0.009, 3.532], [2.677, 5.042, 3.533], [8.003, 5.043, 3.533], [4.447, 7.553, 3.497], [9.773, 7.553, 3.496], [6.21, 2.519, 3.496], [0.884, 2.519, 3.496], [2.685, 8.198, 3.559], [8.012, 8.198, 3.559], [2.646, 3.164, 3.559], [7.971, 3.164, 3.558], [4.435, 5.669, 3.545], [9.761, 5.669, 3.545], [6.222, 0.635, 3.545], [0.896, 0.635, 3.545], [5.313, 10.055, 5.114], [10.639, 10.055, 5.114], [5.344, 5.021, 5.114], [0.018, 5.021, 5.114], [7.104, 7.542, 5.118], [1.778, 7.54, 5.117], [8.879, 2.507, 5.117], [3.553, 2.506, 5.117], [5.322, 8.167, 5.096], [10.648, 8.167, 5.095], [5.335, 3.133, 5.095], [0.009, 3.133, 5.095], [7.121, 5.649, 5.109], [1.795, 5.648, 5.109], [8.862, 0.615, 5.109], [3.536, 0.614, 5.109], [7.989, 10.065, 6.646], [2.662, 10.064, 6.646], [7.994, 5.03, 6.646], [2.668, 5.03, 6.646], [9.775, 7.546, 6.646], [4.449, 7.546, 6.646], [0.882, 2.512, 6.646], [6.208, 2.512, 6.646], [7.998, 8.178, 6.646], [2.671, 8.177, 6.646], [7.985, 3.143, 6.646], [2.659, 3.143, 6.646], [9.771, 5.651, 6.646], [4.445, 5.651, 6.646], [0.885, 0.617, 6.646], [6.212, 0.617, 6.646], [10.638, 10.055, 8.177], [5.312, 10.055, 8.177], [0.018, 5.021, 8.177], [5.344, 5.021, 8.177], [1.777, 7.54, 8.174], [7.103, 7.54, 8.175], [3.553, 2.506, 8.174], [8.879, 2.506, 8.174], [10.648, 8.166, 8.196], [5.322, 8.167, 8.196], [0.009, 3.132, 8.196], [5.335, 3.132, 8.196], [1.795, 5.648, 8.182], [7.121, 5.648, 8.182], [3.536, 0.614, 8.182], [8.862, 0.614, 8.182], [2.655, 0.008, 9.76], [7.98, 0.008, 9.76], [2.676, 5.042, 9.76], [8.002, 5.042, 9.76], [4.447, 7.552, 9.796], [9.772, 7.552, 9.796], [6.209, 2.518, 9.796], [0.884, 2.518, 9.796], [2.685, 8.197, 9.734], [8.011, 8.197, 9.734], [2.645, 3.163, 9.734], [7.971, 3.163, 9.734], [4.434, 5.668, 9.748], [9.759, 5.668, 9.748], [6.222, 0.634, 9.748], [0.897, 0.634, 9.748], [5.153, 9.948, 11.059], [10.479, 9.948, 11.057], [5.503, 4.914, 11.058], [0.177, 4.914, 11.058], [6.913, 7.451, 11.014], [1.587, 7.451, 11.013], [9.068, 2.417, 11.014], [3.742, 2.417, 11.014], [5.335, 8.21, 11.292], [0.009, 8.21, 11.291], [5.321, 3.176, 11.292], [10.647, 3.176, 11.292], [7.075, 5.72, 11.199], [1.749, 5.72, 11.199], [8.907, 0.686, 11.199], [3.581, 0.686, 11.199]], "held_atoms": [0, 1, 2, 3, 4, 5, 6, 7, 8, 9, 10, 11, 12, 13, 14, 15, 16, 17, 18, 19, 20, 21, 22, 23, 24, 25, 26, 27, 28, 29, 30, 31, 32, 33, 34, 35, 36, 37, 38, 39, 40, 41, 42, 43, 44, 45, 46, 47], "kicked_atoms": [104], "direction_of_the_kick": [0, 0, 1], "moves_of_over_0.2_Å_by_the_end_of_the_trial_at_10.97_eV": {"Si 83": [-0.13, 0.12, 0.13], "Si 96": [0.21, -0.31, 0.26], "Si 100": [-0.09, 0.3, 0.33], "Si 103": [0.06, -0.22, 0.14], "C 104": [1.34, 0.99, 3.88], "C 108": [-0.23, 0.23, 0.15], "C 111": [0.1, -0.27, 0.13]}}, "run_times": ["r²SCAN relaxation in VASP (112 atoms): 429 s on 32 vCPUs (Intel Xeon).", "single point in VASP (r²SCAN), 6 runs (111 to 112 atoms): 86 to 733 s each on 32 vCPUs (AMD EPYC, Intel Xeon).", "single points of a free atom or molecule in VASP, in several spin states (r²SCAN) (1 atoms): 94 s on 16 vCPUs (AMD EPYC).", "a leg of a r²SCAN trajectory in VASP, 6 runs (112 atoms): 1,838 to 4,672 s each on 32 vCPUs (AMD EPYC, Intel Xeon).", "single points in VASP (r²SCAN, r²SCAN+rVV10, PBEsol, RPBE), 2 runs (111 to 112 atoms): 142 to 406 s each on 32 vCPUs (AMD EPYC, Intel Xeon).", "single points of a free atom or molecule in VASP, in several spin states (r²SCAN, r²SCAN+rVV10, PBEsol, RPBE) (1 atoms): 43 s on 16 vCPUs (AMD EPYC).", "r²SCAN single point in VASP, with Bader's charges by critic2 (112 atoms): 145 s on 32 vCPUs (AMD EPYC).", "single points in VASP (r²SCAN, HSE06), 2 runs (111 to 112 atoms): 1,579 to 3,199 s each on 32 vCPUs (AMD EPYC, Intel Xeon).", "single points of a free atom or molecule in VASP, in several spin states (r²SCAN, HSE06) (1 atoms): 45 s on 16 vCPUs (AMD EPYC)."]}